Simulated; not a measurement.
{"formula": "HfTiS6", "space_group": "Pm", "property": "Raman spectrum", "method": {"name": "harmonic modes at Γ, from force constants by displacements in r²SCAN+rVV10, and Born charges and Raman tensors by perturbation theory in r²SCAN, with Placzek's formula for a powder's areas at 532 nm and 300 K, off resonance", "program": "The DFT code, with our own scripts for the modes, their symmetries and their areas", "known_error": "In our tests on 40 insulators, half of 110 measured Raman lines were met within 1.4%, and nine in ten within 7%; the line of largest area was the one that is measured strongest in 8 of 10 crystals (whose spectra we took from memory), and no efficiency was set against a measured one."}, "notes": ["Strongest means of largest area. Widths aren't calculated, and a narrow line may stand taller.", "Only a few kinds of bond are examined in naming a mode's motion, so it may also stretch others.", "Polar modes are given at their transverse frequencies, with only the Raman area that is scattered within about 15 cm⁻¹ of those. Their longitudinal and oblique waves scatter at other frequencies, and are left out of the lines, the total and the shares.", "Stability away from Γ wasn't calculated.", "The values leave out spin–orbit coupling."], "caution": "Some of these results are doubtful; see the notes after them.", "structure": {"cell": {"a": 5.057, "b": 3.504, "c": 8.9, "beta": 97.42}, "sites": [["Hf", "1a", 0, 0, 0], ["Ti", "1b", 0.4307, 0.5, 0.693], ["S", "1a", 0.1906, 0, 0.5274], ["S", "1a", 0.4762, 0, 0.8937], ["S", "1a", 0.5918, 0, 0.525], ["S", "1b", 0.2493, 0.5, 0.1775], ["S", "1b", 0.8384, 0.5, 0.1812], ["S", "1b", 0.952, 0.5, 0.7899]], "relaxed_in": "r²SCAN+rVV10", "starting_structure": "a calculated one from the Open Quantum Materials Database"}, "values": {"lines_allowed_by_symmetry": 21, "strongest_line_cm-1": 74, "strongest_line_percent_of_area": 19, "strongest_line_efficiency_1e-9_per_cm_per_sr": 3700, "total_efficiency_1e-9_per_cm_per_sr": 20000, "lines": [{"frequency_cm-1": 74, "symmetry": "A″", "area_percent_of_strongest": 100, "kinetic_energy_and_motion": "S 100%; turns S₂ groups"}, {"frequency_cm-1": 83, "symmetry": "A′", "area_percent_of_strongest": 1, "kinetic_energy_and_motion": "S 70%, Hf 16%; shifts S₂ groups"}, {"frequency_cm-1": 96, "symmetry": "A′", "area_percent_of_strongest": "<1", "kinetic_energy_and_motion": "S 85%"}, {"frequency_cm-1": 100, "symmetry": "A″", "area_percent_of_strongest": "<1", "kinetic_energy_and_motion": "S 52%, Hf 27%, Ti 21%"}, {"frequency_cm-1": 121, "symmetry": "A″", "area_percent_of_strongest": 8, "kinetic_energy_and_motion": "S 100%; turns S₂ groups"}, {"frequency_cm-1": 122, "symmetry": "A′", "area_percent_of_strongest": 2, "kinetic_energy_and_motion": "S 75%, Ti 19%; turns S₂ groups"}, {"frequency_cm-1": 153, "symmetry": "A′", "area_percent_of_strongest": 40, "kinetic_energy_and_motion": "S 51%, Hf 28%, Ti 20%"}, {"frequency_cm-1": 212, "symmetry": "A″", "area_percent_of_strongest": 2, "kinetic_energy_and_motion": "S 99%; stretches Ti–S"}, {"frequency_cm-1": 215, "symmetry": "A′", "area_percent_of_strongest": 5, "kinetic_energy_and_motion": "S 97%; stretches Ti–S"}, {"frequency_cm-1": 217, "symmetry": "A″", "area_percent_of_strongest": 16, "kinetic_energy_and_motion": "S 71%, Hf 29%; shifts S₂ groups"}, {"frequency_cm-1": 238, "symmetry": "A″", "area_percent_of_strongest": 21, "kinetic_energy_and_motion": "S 91%; stretches Hf–S and Ti–S"}, {"frequency_cm-1": 263, "symmetry": "A″", "area_percent_of_strongest": 9, "kinetic_energy_and_motion": "Ti 58%, S 42%; stretches Ti–S"}, {"frequency_cm-1": 263, "symmetry": "A′", "area_percent_of_strongest": 15, "kinetic_energy_and_motion": "S 81%, Hf 19%; stretches Hf–S"}, {"frequency_cm-1": 268, "symmetry": "A′", "area_percent_of_strongest": 24, "kinetic_energy_and_motion": "S 81%, Hf 19%; shifts S₂ groups"}, {"frequency_cm-1": 295, "symmetry": "A′", "area_percent_of_strongest": 45, "kinetic_energy_and_motion": "S 84%, Ti 16%; stretches Ti–S"}, {"frequency_cm-1": 304, "symmetry": "A′", "area_percent_of_strongest": 8, "kinetic_energy_and_motion": "S 51%, Ti 49%; stretches Ti–S"}, {"frequency_cm-1": 324, "symmetry": "A′", "area_percent_of_strongest": 3, "kinetic_energy_and_motion": "S 93%; stretches Hf–S"}, {"frequency_cm-1": 338, "symmetry": "A′", "area_percent_of_strongest": 37, "kinetic_energy_and_motion": "S 86%; stretches Hf–S"}, {"frequency_cm-1": 376, "symmetry": "A′", "area_percent_of_strongest": 16, "kinetic_energy_and_motion": "S 56%, Ti 42%; stretches Ti–S"}, {"frequency_cm-1": 523, "symmetry": "A′", "area_percent_of_strongest": 90, "kinetic_energy_and_motion": "S 99%; stretches S–S"}, {"frequency_cm-1": 573, "symmetry": "A′", "area_percent_of_strongest": 78, "kinetic_energy_and_motion": "S 98%; stretches S–S"}], "optical_modes_by_where_symmetry_allows_them": {"Raman and infrared": "14A′ + 7A″"}, "mean_electronic_permittivity": 8.14}, "ground_state": {"method": "r²SCAN+rVV10", "program": "dft", "energy_above_hull_meV_per_atom": 11, "magnetic_order": "none"}, "notes_on_the_results": {"notes": ["The line at 523 cm⁻¹ is 90% as strong as the strongest, so a small error could make them change places.", "In the vibration at 74 cm⁻¹, with the largest move of an atom taken as 0.1 Å, the first-order changes of length include −0.07 to +0.07 Å for Ti–S (2.49 to 2.67 Å long, and changing most at 2.51).", "For the three strongest lines, the sites with at least 15% of the kinetic energy are: S3 (53%) and S1 (46%) in the A″ line at 74 cm⁻¹; S4 (50%) and S5 (50%) in the A′ line at 523 cm⁻¹; S3 (49%) and S1 (49%) in the A′ line at 573 cm⁻¹. An element's sites are numbered in the structure's order.", "With a least direct gap of only 0.87 eV in r²SCAN+rVV10, the Raman strengths are rough, and in our test a gap of 1.2 eV gave ZnO the wrong strongest line. They grow fast as a gap narrows, so any error in the gap shows in them, and a laser of 2.33 eV that is near the real gap, or above it, gives other strengths, by resonance.", "The remaining notes are on the crystal's structure and ground state.", "At its size, the gap in r²SCAN+rVV10 is typically 20 to 40% too narrow, by our tests, and can be under half the real one."]}, "run_times": {"this_property": ["r²SCAN+rVV10 finite-difference Γ-point phonons with their ground state (8 atoms, 150 k-points): 95 s on 16 vCPUs (AMD EPYC).", "r²SCAN DFPT permittivity and Born charges with their ground state (8 atoms, 150 k-points, 702-point k-mesh for the density and further k-points of its own for the field's response): 65 s on 16 vCPUs (AMD EPYC).", "r²SCAN DFPT Raman tensors and χ⁽²⁾ with their ground state (8 atoms, 105 k-points, 480-point k-mesh for the density and further k-points of its own for the field's response): 5.2 min on 16 vCPUs (AMD EPYC).", "Together these used 2.1 vCPU-hours."]}}